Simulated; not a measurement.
{"formula": "TlCu2F4", "space_group": "C2/c", "property": "band gap", "method": {"name": "HSE06, without phonons or spin–orbit coupling", "program": "dft", "known_error": "In our tests on 44 magnetic insulators of 3d metals, HSE06 missed the measured gap, mostly an edge of absorption, by 0.7 eV on average, and was usually too wide."}, "notes": ["The least direct gap is taken within one spin.", "Spin–orbit coupling, which is left out, may narrow or close this gap.", "In our tests on 202 insulators with thallium, it took 0.15 eV off the gap in the median, and up to 1.0.", "HSE06 with spin–orbit coupling isn't set up here for magnets.", "Coordinates of k are in the reciprocal axes of the conventional cell.", "The remaining notes are on the crystal's structure and ground state.", "Without a U, r²SCAN can turn an insulating oxide or halide with moments into a metal.", "r²SCAN can give a metal moments that are too large, or that the real one lacks, and can choose the wrong order."], "caution": "The crystal's structure or ground state is in some doubt; see the notes after the results.", "structure": {"cell": {"a": 8.354, "b": 10.442, "c": 5.874, "beta": 125.25}, "sites": [["Tl", "4e", 0, 0.3739, 0.25], ["Cu", "4a", 0, 0, 0], ["Cu", "4c", 0.25, 0.25, 0], ["F", "8f", 0.1202, 0.1702, 0.6297], ["F", "8f", 0.2432, 0.4169, 0.8428]], "relaxed_in": "r²SCAN", "starting_structure": "a calculated one from the Alexandria database"}, "values": {"band_gap_eV": 0.2, "gap_type": "indirect, but nearly direct", "valence_top_at": "zone-boundary point k = (0, 1, 0)", "conduction_bottom_at": "zone-boundary point k = (0.5, 0.5, −0.5)", "least_direct_gap_eV": 0.22, "least_direct_gap_at": "zone-boundary point k = (0, 1, 0)", "band_gap_with_spin_orbit_eV": null, "sizes_of_the_largest_moments_within_atomic_spheres_μB": {"Cu": 0.62}}, "ground_state": {"method": "r²SCAN", "program": "dft", "energy_above_hull_meV_per_atom": 87, "band_gap_eV": 0.0, "band_gap_with_spin_orbit_eV": 0.0, "magnetic_order": "ferromagnetic", "kind_of_order_is_decided_in_this_method": false}, "notes_on_the_results": {"notes": ["Both edges belong to the minority spin.", "The remaining notes are on the crystal's structure and ground state.", "The crystal's relaxation began in space group I4_1/a with 14 atoms in the primitive cell, and didn't keep that symmetry.", "The magnetic order is undecided, since the lowest states are too close to rank with confidence.", "The ground state's Fermi level lies about 0.5 eV above a gap of about 0.4 eV, with 2 electrons between them for every 14 atoms, and about 0.6 eV below a gap of about 1.1 eV, with 2 holes between them for every 14 atoms."]}, "run_times": {"this_property": ["HSE06 single point with band energies, 3 runs (14 atoms, 75 k-points, spin-polarised): from 1.9 min (bands at 12 k-points) to 2.6 min (bands at 5 k-points) on 16 vCPUs (Intel Xeon), summing to 6.7 min.", "PBEsol+U single point, 2 runs (14 atoms, 12 k-points, spin-polarised): 9 to 10 s each on 4 vCPUs (Intel Xeon).", "PBEsol+U search for the lowest filling of the orbitals (14 atoms, 12 k-points, spin-polarised, light settings): 2.4 min on 4 vCPUs (Intel Xeon).", "Together these used 2.0 vCPU-hours."]}}